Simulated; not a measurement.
{"formula": "MnRuPdAl", "space_group": "F-43m", "property": "magnetic moments under pressure", "method": {"name": "r²SCAN, from cells of slightly less and more volume with the shape and atoms relaxed, at 0 K", "program": "dft", "known_error": "In our tests of r²SCAN on three strongly magnetic metals, the net moment's fall with pressure was within 12% of the measured one in two of them, but three times too small in YFe₂, and in 29 crystals whose d ln m/d ln V was 1 or more, another meta-GGA found no magnetic order in half, and typically differed by a factor of two in the rest."}, "notes": ["The remaining notes are on the crystal's structure and ground state.", "r²SCAN can give a metal moments that are too large, or that the real one lacks, and can choose the wrong order."], "caution": "The crystal's structure or ground state is in some doubt; see the notes after the results.", "values": {"log_moment_slope_with_log_volume": 0.45, "hydrostatic_bulk_modulus_GPa": 185}, "structure": {"cell": {"a": 6.052}, "sites": [["Mn", "4a", 0, 0, 0], ["Ru", "4c", 0.25, 0.25, 0.25], ["Pd", "4d", 0.75, 0.75, 0.75], ["Al", "4b", 0.5, 0.5, 0.5]], "relaxed_in": "r²SCAN", "starting_structure": "a calculated one from the Alexandria database"}, "ground_state": {"method": "r²SCAN", "program": "dft", "energy_above_hull_meV_per_atom": 76, "magnetic_order": "antiferromagnetic"}, "notes_on_the_results": {"notes": ["With 2% less and more volume (steps of 0.02 in ln V), and the shape and atoms relaxed, in the same magnetic order, the pressure changes by +3.87 and −3.52 GPa, which is a bulk modulus of 185 GPa.", "The integral of the spin density's size, which is 1.11 μB per atom, changes by −0.90% when squeezed and by +0.89% when stretched, so d ln m/d ln V is 0.45.", "The remaining notes are on the crystal's structure and ground state.", "In its magnetic order, a distortion shifts atoms by up to 0.01 Å, which is averaged out in the structure that is given."]}, "run_times": {"this_property": ["r²SCAN relaxation in a fixed cell, 5 runs (8 atoms, 864 k-points, spin-polarised): from 15 s to 32 s (both of those: 2 steps) on 16 vCPUs (Intel Xeon), summing to 2.0 min."]}}